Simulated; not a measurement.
{"formula": "WMoNi4", "space_group": "Pmmm", "property": "orbital make-up of the electronic states", "method": {"name": "r²SCAN, with Löwdin's projections of the states", "program": "our DFT code", "known_error": "In our tests on 61 crystals, our DFT code and VASP agreed within 0.05 eV on a centre and 1 point on a share nine times in ten, but another choice of orbitals often changes a share by 10 to 60% of itself, and typically moves a centre by 0.1 eV, or by 0.3 for an early metal's d and 0.7 for a metal's p."}, "notes": ["Our DFT code projects the states on free atoms' orbitals, made orthogonal by Löwdin's method, and our own script averages over energy, so counts and shares are approximate.", "A shell's centre is the mean energy of the middle 80% of its filled states, over all its element's atoms, and its marks are the means around their 10% and 90% points. Its count includes its share of the bonds, so a formally empty shell has one too.", "Energies are from the Fermi level, and states are counted down to −12 eV, or −17 for W 5d and Mo 4d. A shell may have gaps between its marks, so its centre is a mean and needn't be a level. Weight in a distant band can pull a mark far out, and the centre too.", "Densities of states are of both spins, and are converged to about 5%, except beside narrow peaks and in dips. Those at the Fermi level are averaged over about 0.1 eV, so beside a steep edge they take in its tail.", "The rest of the states lies in shells that aren't named, such as most elements' outer s, or in no orbital, as between the atoms. Most metals' empty p shells aren't projected on, so their neighbours' counts and shares take in part of that weight.", "These states are calculated without spin–orbit coupling, which would split W 5d."], "values": {"filled_shells": {"W 5d": {"electrons_per_atom": 5.1, "centre_eV": -3.46, "lower_mark_eV": -5.6, "upper_mark_eV": -0.8}, "Mo 4d": {"electrons_per_atom": 5.4, "centre_eV": -3.19, "lower_mark_eV": -5.3, "upper_mark_eV": -0.7}, "Ni 3d": {"electrons_per_atom": 8.8, "centre_eV": -2.33, "lower_mark_eV": -4.2, "upper_mark_eV": -0.9}}, "states_at_the_fermi_level_per_eV_per_atom": 0.63, "mean_states_per_eV_per_atom_in_ranges_from_the_fermi_level": {"−1.5 to 0 eV": 1.32, "−0.3 to 0 eV": 0.66, "0 to 0.3 eV": 0.56, "0 to 1.5 eV": 0.79}, "shares_at_the_fermi_level_percent": {"Ni 3d": 52, "Mo 4d": 22, "W 5d": 17, "the rest": 9}, "states_at_the_fermi_level_per_eV_per_atom_of_its_element": {"W 5d": 0.64, "Mo 4d": 0.83, "Ni 3d": 0.49}}, "structure": {"cell": {"a": 2.617, "b": 3.617, "c": 7.648}, "sites": [["W", "1a", 0, 0, 0], ["Mo", "1h", 0.5, 0.5, 0.5], ["Ni", "2q", 0, 0, 0.3304], ["Ni", "2t", 0.5, 0.5, 0.169]], "relaxed_in": "r²SCAN", "starting_structure": "a calculated one from the Alexandria database"}, "ground_state": {"method": "r²SCAN", "program": "our DFT code", "energy_above_hull_meV_per_atom": 19, "magnetic_order": "none"}, "notes_on_the_results": {"notes": ["Within 1.5 eV of the Fermi level the density of states, per eV and atom and averaged over about 0.1 eV, is highest (2.28) at −1.40 eV. Within 1.5 eV of the Fermi level it is lowest (0.36) at +0.60 eV."]}, "run_times": {"this_property": ["Our DFT code, r²SCAN single point with density of states (6 atoms, 650 k-points, 4,050-point k-mesh for the density of states): 17 s on 16 vCPUs (AMD EPYC)."]}}